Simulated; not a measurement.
{"series": "A free film of a compound in the phase wurtzite (P6₃mc) with (11-20) faces, 10 layers of cations thick, at its crystal's own lattice, with 1 × (HF taken up) on each face of the cell", "what_changes": "the compound", "about": "These values are gathered from the members' own records, and the series may have further members that aren't given here. A pair of members is compared in the methods that have both. The methods disagree on it if two put it in opposite orders, each by more than any stated margin, and it's otherwise too close to tell if one is within that margin. Signs are counted likewise. A percentage is null where the mean size is within the margin. Agreement between methods doesn't show that they're right.", "quantities": [{"quantity": "the mean surface energy of its two faces, against free HF at 0 K, in J/m²", "methods_and_checks": ["Single points, in VASP unless another code is named, on r²SCAN+rVV10 structures that the learned potential PET-MAD searched, at 0 K with static nuclei. One-shot HSE06 is HSE06's energy and levels on r²SCAN+rVV10's orbitals, without self-consistency. It hasn't been checked against measurements. A search with twice the effort, from another seed, found a lower form, by over 0.02 J/m², in 3 of 34 films with an ending or moved ions that keep their phase. The largest gain was 0.09 J/m², or 8% of their mean surface energy. The records give the forms so found, but a film with no such start may have missed as much."], "members": [{"member": "AlN", "r²SCAN+rVV10": 0.792, "r²SCAN": 0.638, "PBEsol": 0.676, "LDA": 0.64, "one-shot HSE06": 0.662}, {"member": "GaN", "r²SCAN+rVV10": 0.795, "r²SCAN": 0.616, "PBEsol": 0.615, "LDA": 0.625, "one-shot HSE06": 0.609}, {"member": "ZnO", "note": "It was cut through a plane of cations, which left at least one face grooved or stepped, with its outer plane only partly filled. Its layers here are equal groups of cations in order of their heights as cut, and one may span two planes. It lies on another cut of the crystal than the one that breaks the fewest bonds, on which it ended higher or left its phase. Like films may lie on either cut, and a difference between them can be mainly due to that. The bare film that its change counts from lies on another cut of the crystal, so that change includes rearranging the film from one cut to the other.", "r²SCAN+rVV10": 0.473, "r²SCAN": 0.335, "PBEsol": 0.322, "LDA": 0.355, "one-shot HSE06": 0.286}], "agreement": {"margin": 0.02, "all methods": {"on_each_member's_sign": {"agree": 3, "disagree": 0}, "on_each_pair's_order": {"agree": 2, "disagree": 0, "too_close_to_tell": 1}}, "r²SCAN against r²SCAN+rVV10": {"on_each_member's_sign": {"agree": 3, "disagree": 0}, "on_each_pair's_order": {"agree": 2, "disagree": 0, "too_close_to_tell": 1}, "mean_difference": -0.157, "mean_absolute_difference_as_percent_of_the_mean_size": 22.9, "mean_absolute_difference_in_changes_between_members_as_percent_of_their_mean_size": 12.7}, "PBEsol against r²SCAN+rVV10": {"on_each_member's_sign": {"agree": 3, "disagree": 0}, "on_each_pair's_order": {"agree": 2, "disagree": 0, "too_close_to_tell": 1}, "mean_difference": -0.149, "mean_absolute_difference_as_percent_of_the_mean_size": 21.7, "mean_absolute_difference_in_changes_between_members_as_percent_of_their_mean_size": 19.9}, "LDA against r²SCAN+rVV10": {"on_each_member's_sign": {"agree": 3, "disagree": 0}, "on_each_pair's_order": {"agree": 2, "disagree": 0, "too_close_to_tell": 1}, "mean_difference": -0.147, "mean_absolute_difference_as_percent_of_the_mean_size": 21.4, "mean_absolute_difference_in_changes_between_members_as_percent_of_their_mean_size": 16.1}, "one-shot HSE06 against r²SCAN+rVV10": {"on_each_member's_sign": {"agree": 3, "disagree": 0}, "on_each_pair's_order": {"agree": 2, "disagree": 0, "too_close_to_tell": 1}, "mean_difference": -0.168, "mean_absolute_difference_as_percent_of_the_mean_size": 24.4, "mean_absolute_difference_in_changes_between_members_as_percent_of_their_mean_size": 17.7}}}, {"quantity": "the film's energy over the compound's usual crystal, against free HF at 0 K, in meV per cation", "methods_and_checks": ["Single points, in VASP unless another code is named, on r²SCAN+rVV10 structures that the learned potential PET-MAD searched, at 0 K with static nuclei. One-shot HSE06 is HSE06's energy and levels on r²SCAN+rVV10's orbitals, without self-consistency. It hasn't been checked against measurements. A search with twice the effort, from another seed, found a lower form, by over 0.02 J/m², in 3 of 34 films with an ending or moved ions that keep their phase. The largest gain was 0.09 J/m², or 8% of their mean surface energy. The records give the forms so found, but a film with no such start may have missed as much."], "members": [{"member": "AlN", "r²SCAN+rVV10": 132.0, "r²SCAN": 106.4, "PBEsol": 112.7, "LDA": 106.7, "one-shot HSE06": 110.3}, {"member": "GaN", "r²SCAN+rVV10": 141.9, "r²SCAN": 110.1, "PBEsol": 109.9, "LDA": 111.7, "one-shot HSE06": 108.8}, {"member": "ZnO", "note": "It was cut through a plane of cations, which left at least one face grooved or stepped, with its outer plane only partly filled. Its layers here are equal groups of cations in order of their heights as cut, and one may span two planes. It lies on another cut of the crystal than the one that breaks the fewest bonds, on which it ended higher or left its phase. Like films may lie on either cut, and a difference between them can be mainly due to that. The bare film that its change counts from lies on another cut of the crystal, so that change includes rearranging the film from one cut to the other.", "r²SCAN+rVV10": 85.8, "r²SCAN": 60.9, "PBEsol": 58.5, "LDA": 64.5, "one-shot HSE06": 51.9}], "agreement": {"margin": 3.0, "all methods": {"on_each_member's_sign": {"agree": 3, "disagree": 0}, "on_each_pair's_order": {"agree": 2, "disagree": 0, "too_close_to_tell": 1}}, "r²SCAN against r²SCAN+rVV10": {"on_each_member's_sign": {"agree": 3, "disagree": 0}, "on_each_pair's_order": {"agree": 3, "disagree": 0}, "mean_difference": -27.4, "mean_absolute_difference_as_percent_of_the_mean_size": 22.9, "mean_absolute_difference_in_changes_between_members_as_percent_of_their_mean_size": 12.3}, "PBEsol against r²SCAN+rVV10": {"on_each_member's_sign": {"agree": 3, "disagree": 0}, "on_each_pair's_order": {"agree": 2, "disagree": 0, "too_close_to_tell": 1}, "mean_difference": -26.2, "mean_absolute_difference_as_percent_of_the_mean_size": 21.9, "mean_absolute_difference_in_changes_between_members_as_percent_of_their_mean_size": 22.6}, "LDA against r²SCAN+rVV10": {"on_each_member's_sign": {"agree": 3, "disagree": 0}, "on_each_pair's_order": {"agree": 3, "disagree": 0}, "mean_difference": -25.6, "mean_absolute_difference_as_percent_of_the_mean_size": 21.4, "mean_absolute_difference_in_changes_between_members_as_percent_of_their_mean_size": 15.9}, "one-shot HSE06 against r²SCAN+rVV10": {"on_each_member's_sign": {"agree": 3, "disagree": 0}, "on_each_pair's_order": {"agree": 2, "disagree": 0, "too_close_to_tell": 1}, "mean_difference": -29.6, "mean_absolute_difference_as_percent_of_the_mean_size": 24.7, "mean_absolute_difference_in_changes_between_members_as_percent_of_their_mean_size": 21.7}}}, {"quantity": "the film's gap, in eV", "methods_and_checks": ["Single points, in VASP unless another code is named, on r²SCAN+rVV10 structures that the learned potential PET-MAD searched, at 0 K with static nuclei. One-shot HSE06 is HSE06's energy and levels on r²SCAN+rVV10's orbitals, without self-consistency. The crystals' ionisation energies in HSE06, one-shot or self-consistent, against 9 from photoemission on oxides and GaN: 7% off on average (our mark is 10%), and 3 are too large in size; the changes between them are 71% off (mark 50%), and 24 of 27 go the right way. This missed our marks. A search with twice the effort, from another seed, found a lower form, by over 0.02 J/m², in 3 of 34 films with an ending or moved ions that keep their phase. The largest gain was 0.09 J/m², or 8% of their mean surface energy. The records give the forms so found, but a film with no such start may have missed as much. With hydrogen on the faces, the levels depend on which of several nearly tied arrangements is lowest. In 33 of our first 94 watered films with several forms, those within 0.1 eV of each other differed by over 0.5 eV in the vacuum's step, and by up to 1.9 eV, or 30% of an ionisation energy. One-shot gaps are wider than self-consistent ones by 10% in TiO2, 32% in CeO2, and within 5% of them in our other compounds that had both."], "members": [{"member": "AlN", "r²SCAN+rVV10": 3.6, "one-shot HSE06": 4.4}, {"member": "GaN", "r²SCAN+rVV10": 2.19, "one-shot HSE06": 3.12}, {"member": "ZnO", "note": "It was cut through a plane of cations, which left at least one face grooved or stepped, with its outer plane only partly filled. Its layers here are equal groups of cations in order of their heights as cut, and one may span two planes. It lies on another cut of the crystal than the one that breaks the fewest bonds, on which it ended higher or left its phase. Like films may lie on either cut, and a difference between them can be mainly due to that. The bare film that its change counts from lies on another cut of the crystal, so that change includes rearranging the film from one cut to the other.", "r²SCAN+rVV10": 1.49, "one-shot HSE06": 2.84}], "agreement": {"margin": 0.05, "one-shot HSE06 against r²SCAN+rVV10": {"on_each_member's_sign": {"agree": 3, "disagree": 0}, "on_each_pair's_order": {"agree": 3, "disagree": 0}, "mean_difference": 1.03, "mean_absolute_difference_as_percent_of_the_mean_size": 42.3, "mean_absolute_difference_in_changes_between_members_as_percent_of_their_mean_size": 26.1}}}, {"quantity": "the crystal's ionisation energy through the film's faces, as their mean, in eV", "methods_and_checks": ["Single points, in VASP unless another code is named, on r²SCAN+rVV10 structures that the learned potential PET-MAD searched, at 0 K with static nuclei. One-shot HSE06 is HSE06's energy and levels on r²SCAN+rVV10's orbitals, without self-consistency. The crystals' ionisation energies in HSE06, one-shot or self-consistent, against 9 from photoemission on oxides and GaN: 7% off on average (our mark is 10%), and 3 are too large in size; the changes between them are 71% off (mark 50%), and 24 of 27 go the right way. This missed our marks. A search with twice the effort, from another seed, found a lower form, by over 0.02 J/m², in 3 of 34 films with an ending or moved ions that keep their phase. The largest gain was 0.09 J/m², or 8% of their mean surface energy. The records give the forms so found, but a film with no such start may have missed as much. With hydrogen on the faces, the levels depend on which of several nearly tied arrangements is lowest. In 33 of our first 94 watered films with several forms, those within 0.1 eV of each other differed by over 0.5 eV in the vacuum's step, and by up to 1.9 eV, or 30% of an ionisation energy. One-shot gaps are wider than self-consistent ones by 10% in TiO2, 32% in CeO2, and within 5% of them in our other compounds that had both."], "members": [{"member": "AlN", "r²SCAN+rVV10": 7.31, "one-shot HSE06": 7.87}, {"member": "GaN", "r²SCAN+rVV10": 7.02, "one-shot HSE06": 7.56}, {"member": "ZnO", "note": "It was cut through a plane of cations, which left at least one face grooved or stepped, with its outer plane only partly filled. Its layers here are equal groups of cations in order of their heights as cut, and one may span two planes. It lies on another cut of the crystal than the one that breaks the fewest bonds, on which it ended higher or left its phase. Like films may lie on either cut, and a difference between them can be mainly due to that. The bare film that its change counts from lies on another cut of the crystal, so that change includes rearranging the film from one cut to the other.", "r²SCAN+rVV10": 6.17, "one-shot HSE06": 7.23}], "agreement": {"margin": 0.05, "one-shot HSE06 against r²SCAN+rVV10": {"on_each_member's_sign": {"agree": 3, "disagree": 0}, "on_each_pair's_order": {"agree": 3, "disagree": 0}, "mean_difference": 0.72, "mean_absolute_difference_as_percent_of_the_mean_size": 10.5, "mean_absolute_difference_in_changes_between_members_as_percent_of_their_mean_size": 45.6}}}, {"quantity": "the energy of the change from the bare film, against free HF at 0 K, in eV for each (HF taken up)", "methods_and_checks": ["Single points, in VASP unless another code is named, on r²SCAN+rVV10 structures that the learned potential PET-MAD searched, at 0 K with static nuclei. One-shot HSE06 is HSE06's energy and levels on r²SCAN+rVV10's orbitals, without self-consistency. It hasn't been checked against measurements. A search with twice the effort, from another seed, found a lower form, by over 0.02 J/m², in 3 of 34 films with an ending or moved ions that keep their phase. The largest gain was 0.09 J/m², or 8% of their mean surface energy. The records give the forms so found, but a film with no such start may have missed as much."], "members": [{"member": "AlN", "r²SCAN+rVV10": -3.251, "r²SCAN": -3.173, "PBEsol": -2.946, "LDA": -3.233, "one-shot HSE06": -2.985}, {"member": "GaN", "r²SCAN+rVV10": -2.495, "r²SCAN": -2.406, "PBEsol": -2.231, "LDA": -2.528, "one-shot HSE06": -2.259}, {"member": "ZnO", "note": "It was cut through a plane of cations, which left at least one face grooved or stepped, with its outer plane only partly filled. Its layers here are equal groups of cations in order of their heights as cut, and one may span two planes. It lies on another cut of the crystal than the one that breaks the fewest bonds, on which it ended higher or left its phase. Like films may lie on either cut, and a difference between them can be mainly due to that. The bare film that its change counts from lies on another cut of the crystal, so that change includes rearranging the film from one cut to the other.", "r²SCAN+rVV10": -1.593, "r²SCAN": -1.507, "PBEsol": -1.315, "LDA": -1.569, "one-shot HSE06": -1.369}], "agreement": {"margin": 0.03, "all methods": {"on_each_member's_sign": {"agree": 3, "disagree": 0}, "on_each_pair's_order": {"agree": 3, "disagree": 0}}, "r²SCAN against r²SCAN+rVV10": {"on_each_member's_sign": {"agree": 3, "disagree": 0}, "on_each_pair's_order": {"agree": 3, "disagree": 0}, "mean_difference": 0.0843, "mean_absolute_difference_as_percent_of_the_mean_size": 3.4, "mean_absolute_difference_in_changes_between_members_as_percent_of_their_mean_size": 0.7}, "PBEsol against r²SCAN+rVV10": {"on_each_member's_sign": {"agree": 3, "disagree": 0}, "on_each_pair's_order": {"agree": 3, "disagree": 0}, "mean_difference": 0.282, "mean_absolute_difference_as_percent_of_the_mean_size": 11.5, "mean_absolute_difference_in_changes_between_members_as_percent_of_their_mean_size": 2.5}, "LDA against r²SCAN+rVV10": {"on_each_member's_sign": {"agree": 3, "disagree": 0}, "on_each_pair's_order": {"agree": 3, "disagree": 0}, "mean_difference": 0.003, "mean_absolute_difference_as_percent_of_the_mean_size": 1.0, "mean_absolute_difference_in_changes_between_members_as_percent_of_their_mean_size": 3.4}, "one-shot HSE06 against r²SCAN+rVV10": {"on_each_member's_sign": {"agree": 3, "disagree": 0}, "on_each_pair's_order": {"agree": 3, "disagree": 0}, "mean_difference": 0.242, "mean_absolute_difference_as_percent_of_the_mean_size": 9.9, "mean_absolute_difference_in_changes_between_members_as_percent_of_their_mean_size": 2.5}}}, {"quantity": "the mean surface stress, in N/m", "methods_and_checks": ["Single points, in VASP unless another code is named, on r²SCAN+rVV10 structures that the learned potential PET-MAD searched, at 0 K with static nuclei. One-shot HSE06 is HSE06's energy and levels on r²SCAN+rVV10's orbitals, without self-consistency. It hasn't been checked against measurements. A search with twice the effort, from another seed, found a lower form, by over 0.02 J/m², in 3 of 34 films with an ending or moved ions that keep their phase. The largest gain was 0.09 J/m², or 8% of their mean surface energy. The records give the forms so found, but a film with no such start may have missed as much."], "members": [{"member": "AlN", "r²SCAN+rVV10": -1.14}, {"member": "GaN", "r²SCAN+rVV10": -0.72}, {"member": "ZnO", "note": "It was cut through a plane of cations, which left at least one face grooved or stepped, with its outer plane only partly filled. Its layers here are equal groups of cations in order of their heights as cut, and one may span two planes. It lies on another cut of the crystal than the one that breaks the fewest bonds, on which it ended higher or left its phase. Like films may lie on either cut, and a difference between them can be mainly due to that. The bare film that its change counts from lies on another cut of the crystal, so that change includes rearranging the film from one cut to the other.", "r²SCAN+rVV10": 0.27}]}, {"quantity": "the polar shift in the film's middle, as a percentage of the crystal's", "methods_and_checks": ["Single points, in VASP unless another code is named, on r²SCAN+rVV10 structures that the learned potential PET-MAD searched, at 0 K with static nuclei. One-shot HSE06 is HSE06's energy and levels on r²SCAN+rVV10's orbitals, without self-consistency. It hasn't been checked against measurements. A search with twice the effort, from another seed, found a lower form, by over 0.02 J/m², in 3 of 34 films with an ending or moved ions that keep their phase. The largest gain was 0.09 J/m², or 8% of their mean surface energy. The records give the forms so found, but a film with no such start may have missed as much. With hydrogen on the faces, the levels depend on which of several nearly tied arrangements is lowest. In 33 of our first 94 watered films with several forms, those within 0.1 eV of each other differed by over 0.5 eV in the vacuum's step, and by up to 1.9 eV, or 30% of an ionisation energy."], "members": [{"member": "AlN", "r²SCAN+rVV10": 100.0}, {"member": "GaN", "r²SCAN+rVV10": 100.0}, {"member": "ZnO", "note": "It was cut through a plane of cations, which left at least one face grooved or stepped, with its outer plane only partly filled. Its layers here are equal groups of cations in order of their heights as cut, and one may span two planes. It lies on another cut of the crystal than the one that breaks the fewest bonds, on which it ended higher or left its phase. Like films may lie on either cut, and a difference between them can be mainly due to that. The bare film that its change counts from lies on another cut of the crystal, so that change includes rearranging the film from one cut to the other.", "r²SCAN+rVV10": 100.0}]}]}